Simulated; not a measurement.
{"material": "Ru(0001) on Ti-ended Ti₂SC(0001) (211 MAX structure)", "family": "metal films on conducting carbides and nitrides", "design": {"metal": "Ru(0001)", "substrate": "Ti2SC(0001):Ti"}, "interface": "Ru(0001) on Ti-ended Ti₂SC(0001) (211 MAX structure)", "metal_structure": "hcp", "model": "A clean film on a clean face, at 0 K. It is strained to a common cell with at least six of its atoms to a layer, and never to a smaller one or a multiple of that, even where the two lattices match, so it usually meets the face at many different sites. The work of adhesion is the work to part them, or twice the metal's surface energy if that is less. The contact angle follows from it by the Young–Dupré equation.", "method": "r²SCAN+rVV10 with PAW at 450 eV, in the DFT code. The learned potential PET-MAD searched for the face's reconstruction and the film's placing, and DFT relaxed the lowest that it found, with the ceramic's lower half held and the film's outer layers rigid. There is no dipole correction. Each material's crystal and surface energy, and an insulator's band edges, were calculated once beforehand, and aren't among this design's timed runs.", "check_against_measurements": {"summary": "The work of adhesion was compared with published wetting, mostly read at second hand (Samsonov 1980, Xiao 1996, Nicholas 1998, Frage 2002, and others). Nearly all is of liquid drops, whose works were divided by 0.78, the median ratio of the liquids' measured tensions to the calculated surface energies. Only six pairs on these crystals were scored, too few for a verdict. Changes between Ag, Cu, Co and Ni on TiN were 0.89 J/m² off, against 1.68 for predicting none. The one change of substrate was 2.7 J/m² off, against a single doubtful angle for Co on ZrN, so the least change is supported only for a change of metal. On TiN and TiC, Ag, Cu, Co and Sn came out 0.5 to 1.2 J/m² too high. Pairs that reacted in the laboratory or were disputed were left out, though some are allowed here, such as Co on TiC. The angle was not scored, and the height is unchecked. Those six are all on the rock salt structure. Two that were found later, Cu on Mo₂C and Ag on Ti₂SnC, were missed by 0.1 and 0.2 J/m². The second was calculated to wet fully, so its value is just twice silver's surface energy. The other structures are unchecked, as are films of Sb, Bi and compounds.", "properties": {"work of adhesion": {"bar": "missed, with an error in a change of 1.30 J/m² where at most 0.45 was allowed, on 4 independent changes where 8 were needed", "least_change_taken_as_resolved": "1.5 J/m²"}}}, "warnings": ["This face's ending names its highest atoms, or an ionic crystal's highest cation, which needn't make up its whole outer plane."], "work_of_adhesion_J_per_m2": 5.29, "work_to_part_J_per_m2": 5.29, "work_to_part_before_sides_relax_J_per_m2": 5.53, "work_to_part_by_PET_MAD_J_per_m2": 4.69, "given_back_as_sides_relax_J_per_m2": {"film": 0.12, "ceramic": 0.11}, "contact_angle_degrees": 51, "metal_surface_energy_J_per_m2": 3.24, "ceramic_surface_energy_mean_of_both_faces_J_per_m2": 2.76, "first_layer_above_highest_ceramic_atom_angstrom": 2.28, "first_layer_to_nearest_ceramic_atom": {"Ru–S": {"least_angstrom": 6.31, "mean_angstrom": 6.35, "film_atoms": 13, "film_atoms_near_the_least": 13, "near_means_within_angstrom": 0.35}, "Ru–Ti": {"least_angstrom": 2.45, "mean_angstrom": 2.6, "film_atoms": 13, "film_atoms_near_the_least": 12, "near_means_within_angstrom": 0.35}, "Ru–C": {"least_angstrom": 3.44, "mean_angstrom": 3.62, "film_atoms": 13, "film_atoms_near_the_least": 12, "near_means_within_angstrom": 0.35}}, "in_the_top_angstrom_of_a_cell_of_the_bare_face": "1 Ti", "area_angstrom2": 79.6, "film_principal_strains": [-0.0137, -0.0137], "angle_as_laid_between_film_shortest_in_plane_bond_and_face_shortest_repeat_degrees": 13.9, "k_mesh": [3, 3, 1], "crystals": ["Ti₂SC is indexed in P63/mmc, with a = 3.195 Å, c = 11.201 Å, as DFT relaxed it. It started from the Crystallography Open Database's entry 9008971, which PET-MAD relaxed first."], "structure_relaxed_by_PET_MAD": {"cell_angstrom": [[-4.793, 8.302, 0.0], [-9.586, 0.0, 0.0], [0.0, 0.0, 29.231]], "elements": ["S", "S", "S", "S", "S", "S", "S", "S", "S", "Ti", "Ti", "Ti", "Ti", "Ti", "Ti", "Ti", "Ti", "Ti", "C", "C", "C", "C", "C", "C", "C", "C", "C", "Ti", "Ti", "Ti", "Ti", "Ti", "Ti", "Ti", "Ti", "Ti", "S", "S", "S", "S", "S", "S", "S", "S", "S", "Ti", "Ti", "Ti", "Ti", "Ti", "Ti", "Ti", "Ti", "Ti", "C", "C", "C", "C", "C", "C", "C", "C", "C", "Ti", "Ti", "Ti", "Ti", "Ti", "Ti", "Ti", "Ti", "Ti", "Ru", "Ru", "Ru", "Ru", "Ru", "Ru", "Ru", "Ru", "Ru", "Ru", "Ru", "Ru", "Ru", "Ru", "Ru", "Ru", "Ru", "Ru", "Ru", "Ru", "Ru", "Ru", "Ru", "Ru", "Ru", "Ru", "Ru", "Ru", "Ru", "Ru", "Ru", "Ru", "Ru", "Ru", "Ru", "Ru", "Ru", "Ru", "Ru", "Ru", "Ru", "Ru", "Ru", "Ru", "Ru", "Ru", "Ru", "Ru", "Ru", "Ru", "Ru", "Ru"], "positions_angstrom": [[-1.598, 0.922, 5.5], [-4.794, 0.922, 5.5], [-7.989, 0.922, 5.5], [-3.196, 3.69, 5.5], [-6.391, 3.69, 5.5], [-9.587, 3.69, 5.5], [-4.794, 6.457, 5.5], [-7.989, 6.457, 5.5], [-11.184, 6.457, 5.5], [-3.196, 1.845, 7.004], [-6.392, 1.845, 7.004], [-9.587, 1.845, 7.004], [-4.794, 4.612, 7.004], [-7.99, 4.612, 7.004], [-11.185, 4.612, 7.004], [-6.392, 7.38, 7.004], [-9.587, 7.38, 7.004], [-12.783, 7.38, 7.004], [-0.0, 0.0, 8.258], [-3.196, 0.0, 8.258], [-6.391, 0.0, 8.258], [-1.598, 2.768, 8.258], [-4.794, 2.768, 8.258], [-7.989, 2.768, 8.258], [-3.196, 5.535, 8.258], [-6.391, 5.535, 8.258], [-9.587, 5.535, 8.258], [-1.598, 0.922, 9.351], [-4.793, 0.922, 9.351], [-7.989, 0.922, 9.351], [-3.195, 3.69, 9.351], [-6.391, 3.69, 9.351], [-9.586, 3.69, 9.351], [-4.793, 6.457, 9.351], [-7.989, 6.457, 9.351], [-11.184, 6.457, 9.351], [-3.2, 1.843, 11.057], [-6.396, 1.841, 11.061], [-9.585, 1.842, 11.062], [-4.794, 4.613, 11.057], [-7.985, 4.608, 11.054], [-11.183, 4.608, 11.056], [-6.391, 7.385, 11.055], [-9.591, 7.375, 11.053], [-12.784, 7.381, 11.061], [-1.603, 0.934, 12.768], [-4.803, 0.913, 12.756], [-7.994, 0.919, 12.788], [-3.197, 3.688, 12.759], [-6.383, 3.682, 12.765], [-9.576, 3.689, 12.76], [-4.8, 6.467, 12.76], [-7.988, 6.458, 12.74], [-11.192, 6.448, 12.761], [-4.819, 8.325, 13.913], [-8.007, 8.3, 13.865], [-11.199, 8.264, 13.899], [-1.609, 2.783, 13.884], [-4.787, 2.763, 13.876], [-7.958, 2.769, 13.909], [-3.204, 5.52, 13.872], [-6.387, 5.548, 13.864], [-9.572, 5.526, 13.864], [-3.205, 1.84, 15.041], [-6.316, 1.795, 15.03], [-9.606, 1.927, 15.03], [-4.8, 4.612, 15.031], [-7.962, 4.654, 15.034], [-11.175, 4.633, 15.037], [-6.449, 7.373, 15.04], [-9.566, 7.347, 15.037], [-12.842, 7.322, 15.03], [-5.334, 7.162, 17.312], [-7.208, 9.084, 17.29], [-9.832, 8.55, 17.286], [-12.373, 7.88, 17.394], [-9.121, 11.057, 17.264], [-11.73, 10.426, 17.4], [-14.252, 9.698, 17.426], [-10.973, 12.926, 17.284], [-13.602, 12.257, 17.311], [-16.123, 11.617, 17.279], [-12.789, 14.847, 17.236], [-15.383, 14.256, 17.276], [-8.328, 13.588, 17.266], [-13.889, 8.239, 19.488], [-6.159, 10.174, 19.458], [-8.715, 9.543, 19.423], [-11.29, 8.911, 19.478], [-7.994, 12.092, 19.412], [-10.566, 11.463, 19.446], [-13.168, 10.825, 19.49], [-9.836, 13.99, 19.425], [-12.432, 13.371, 19.425], [-15.016, 12.742, 19.429], [-6.885, 7.604, 19.428], [-9.46, 6.992, 19.421], [-16.837, 14.642, 19.444], [-5.412, 7.195, 21.603], [-7.255, 9.111, 21.603], [-9.836, 8.472, 21.603], [-12.417, 7.834, 21.603], [-9.099, 11.027, 21.603], [-11.68, 10.388, 21.603], [-14.261, 9.75, 21.603], [-10.942, 12.943, 21.603], [-13.523, 12.304, 21.603], [-16.104, 11.666, 21.603], [-12.786, 14.859, 21.603], [-15.367, 14.22, 21.603], [-8.361, 13.581, 21.603], [-13.892, 8.26, 23.731], [-6.149, 10.176, 23.731], [-8.73, 9.537, 23.731], [-11.311, 8.898, 23.731], [-7.993, 12.091, 23.731], [-10.574, 11.453, 23.731], [-13.154, 10.814, 23.731], [-9.836, 14.007, 23.731], [-12.417, 13.368, 23.731], [-14.998, 12.73, 23.731], [-6.886, 7.621, 23.731], [-9.468, 6.982, 23.731], [-16.842, 14.646, 23.731]]}, "structure_relaxed_by_DFT": {"cell_angstrom": [[-4.793, 8.302, 0.0], [-9.586, 0.0, 0.0], [0.0, 0.0, 29.231]], "elements": ["S", "S", "S", "S", "S", "S", "S", "S", "S", "Ti", "Ti", "Ti", "Ti", "Ti", "Ti", "Ti", "Ti", "Ti", "C", "C", "C", "C", "C", "C", "C", "C", "C", "Ti", "Ti", "Ti", "Ti", "Ti", "Ti", "Ti", "Ti", "Ti", "S", "S", "S", "S", "S", "S", "S", "S", "S", "Ti", "Ti", "Ti", "Ti", "Ti", "Ti", "Ti", "Ti", "Ti", "C", "C", "C", "C", "C", "C", "C", "C", "C", "Ti", "Ti", "Ti", "Ti", "Ti", "Ti", "Ti", "Ti", "Ti", "Ru", "Ru", "Ru", "Ru", "Ru", "Ru", "Ru", "Ru", "Ru", "Ru", "Ru", "Ru", "Ru", "Ru", "Ru", "Ru", "Ru", "Ru", "Ru", "Ru", "Ru", "Ru", "Ru", "Ru", "Ru", "Ru", "Ru", "Ru", "Ru", "Ru", "Ru", "Ru", "Ru", "Ru", "Ru", "Ru", "Ru", "Ru", "Ru", "Ru", "Ru", "Ru", "Ru", "Ru", "Ru", "Ru", "Ru", "Ru", "Ru", "Ru", "Ru", "Ru"], "positions_angstrom": [[-1.598, 0.922, 5.5], [-4.794, 0.922, 5.5], [-7.989, 0.922, 5.5], [-3.196, 3.69, 5.5], [-6.391, 3.69, 5.5], [-9.587, 3.69, 5.5], [-4.794, 6.457, 5.5], [-7.989, 6.457, 5.5], [-11.184, 6.457, 5.5], [-3.196, 1.845, 7.004], [-6.392, 1.845, 7.004], [-9.587, 1.845, 7.004], [-4.794, 4.612, 7.004], [-7.99, 4.612, 7.004], [-11.185, 4.612, 7.004], [-6.392, 7.38, 7.004], [-9.587, 7.38, 7.004], [-12.783, 7.38, 7.004], [-0.0, 0.0, 8.258], [-3.196, 0.0, 8.258], [-6.391, 0.0, 8.258], [-1.598, 2.768, 8.258], [-4.794, 2.768, 8.258], [-7.989, 2.768, 8.258], [-3.196, 5.535, 8.258], [-6.391, 5.535, 8.258], [-9.587, 5.535, 8.258], [-1.598, 0.922, 9.351], [-4.793, 0.922, 9.351], [-7.989, 0.922, 9.351], [-3.195, 3.69, 9.351], [-6.391, 3.69, 9.351], [-9.586, 3.69, 9.351], [-4.793, 6.457, 9.351], [-7.989, 6.457, 9.351], [-11.184, 6.457, 9.351], [-3.198, 1.842, 11.048], [-6.396, 1.842, 11.057], [-9.583, 1.842, 11.06], [-4.793, 4.615, 11.048], [-7.984, 4.61, 11.05], [-11.179, 4.608, 11.048], [-6.39, 7.385, 11.05], [-9.589, 7.376, 11.046], [-12.782, 7.383, 11.057], [-1.598, 0.931, 12.749], [-4.799, 0.913, 12.736], [-7.992, 0.919, 12.765], [-3.193, 3.69, 12.744], [-6.382, 3.682, 12.746], [-9.572, 3.687, 12.74], [-4.799, 6.465, 12.737], [-7.987, 6.457, 12.728], [-11.189, 6.451, 12.742], [-4.817, 8.32, 13.882], [-8.002, 8.297, 13.842], [-11.19, 8.265, 13.871], [-1.603, 2.785, 13.859], [-4.78, 2.762, 13.852], [-7.956, 2.771, 13.881], [-3.202, 5.521, 13.848], [-6.389, 5.546, 13.841], [-9.569, 5.53, 13.842], [-3.198, 1.831, 14.993], [-6.315, 1.797, 14.987], [-9.597, 1.916, 14.991], [-4.803, 4.617, 14.981], [-7.964, 4.645, 15.002], [-11.166, 4.637, 14.99], [-6.442, 7.368, 15.005], [-9.568, 7.354, 15.005], [-12.834, 7.326, 14.985], [-5.345, 7.173, 17.278], [-7.216, 9.104, 17.26], [-9.833, 8.541, 17.262], [-12.389, 7.878, 17.35], [-9.118, 11.061, 17.258], [-11.724, 10.425, 17.357], [-14.253, 9.716, 17.386], [-10.956, 12.931, 17.256], [-13.591, 12.269, 17.277], [-16.128, 11.631, 17.266], [-12.789, 14.855, 17.24], [-15.387, 14.25, 17.252], [-8.333, 13.584, 17.259], [-13.891, 8.25, 19.468], [-6.157, 10.177, 19.437], [-8.717, 9.54, 19.409], [-11.299, 8.909, 19.457], [-7.994, 12.097, 19.391], [-10.572, 11.462, 19.423], [-13.165, 10.827, 19.47], [-9.844, 14.0, 19.409], [-12.428, 13.374, 19.411], [-15.007, 12.748, 19.415], [-6.888, 7.615, 19.411], [-9.464, 6.993, 19.403], [-16.84, 14.651, 19.423], [-5.413, 7.199, 21.546], [-7.256, 9.115, 21.546], [-9.837, 8.476, 21.546], [-12.418, 7.838, 21.546], [-9.1, 11.031, 21.546], [-11.681, 10.392, 21.546], [-14.262, 9.754, 21.546], [-10.944, 12.947, 21.546], [-13.524, 12.308, 21.546], [-16.105, 11.67, 21.546], [-12.787, 14.862, 21.546], [-15.368, 14.224, 21.546], [-8.363, 13.585, 21.546], [-13.893, 8.264, 23.674], [-6.15, 10.179, 23.674], [-8.731, 9.541, 23.674], [-11.312, 8.902, 23.674], [-7.994, 12.095, 23.674], [-10.575, 11.457, 23.674], [-13.156, 10.818, 23.674], [-9.838, 14.011, 23.674], [-12.418, 13.372, 23.674], [-14.999, 12.734, 23.674], [-6.888, 7.625, 23.674], [-9.469, 6.986, 23.674], [-16.843, 14.65, 23.674]]}, "run_times": ["search of a film's placings with PET-MAD (124 atoms): 52 s on 16 vCPUs (AMD EPYC).", "r²SCAN+rVV10 relaxation of a slab, 5 runs (52 to 124 atoms): 55 to 416 s each on 16 vCPUs (AMD EPYC, Intel Xeon)."]}